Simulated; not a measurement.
{"formula": "LiSnBr3", "space_group": "Cmc2_1", "property": "refractive index and optical absorption", "method": {"name": "r²SCAN+rVV10 by independent particles, moved to HSE06's gap, without excitons, local fields, phonons or spin–orbit coupling", "program": "dft", "known_error": "In our tests on 54 crystals with direct gaps over 1.2 eV, it missed the refractive index measured below the gap by 3% on average, while Abbe numbers were about a quarter too high, and absorption near the edge was often only half the measured."}, "notes": ["Local fields would lower the index and the absorption most for light polarised perpendicular to its layers. In our tests on four layered semiconductors, that index less the one within the layers was 0.2 to 0.6 too high, so a large birefringence may be half the real one, and a small one many times too small or of the wrong sign.", "The onsets share the error of HSE06's gap. In our tests on 31 oxides and halides of Zn, Cd, Ga, In, Ge, Sn or Sb, HSE06's gap was nearly always narrower than the measured one, by 0.55 eV on average.", "If this is a halide perovskite, its gap with the coupling is far too narrow: in our tests by 0.5 eV with germanium, and in static cubic cells by 1.1 to 2.1 with tin and 1.5 with lead.", "Coordinates of k are in the reciprocal axes of the conventional cell.", "The remaining notes are on the crystal's structure and ground state.", "The gap of a halide in r²SCAN+rVV10 is typically 25 to 35% too narrow, by our tests.", "With spin–orbit coupling a gap in r²SCAN+rVV10 is usually too narrow, so it needn't be nearer the real one than the gap without."], "caution": "Some of these results are doubtful; see the notes after them.", "structure": {"cell": {"a": 4.303, "b": 21.934, "c": 6.622}, "sites": [["Li", "4a", 0, 0.0969, 0], ["Sn", "4a", 0, 0.3447, 0.0749], ["Br", "4a", 0, 0.0866, 0.3726], ["Br", "4a", 0, 0.2042, 0.8498], ["Br", "4a", 0, 0.4406, 0.3407]], "relaxed_in": "r²SCAN+rVV10", "starting_structure": "a calculated one from the Alexandria database"}, "values": {"refractive_index_at_long_wavelengths": 2.05, "electronic_permittivity": 4.21, "refractive_index_at_589_nm": 2.15, "refractive_index_at_589_nm_by_polarisation": {"along a": 2.19, "along b": 2.15, "along c": 2.11}, "birefringence_at_long_wavelengths": 0.07, "birefringence_at_589_nm": 0.08, "abbe_number": 14, "onset_of_direct_absorption_at_1_per_μm_eV": 3.65, "onset_above_band_gap_eV": 0.1, "onset_of_direct_absorption_at_10_per_μm_eV": 3.94, "direct_absorption_at_589_nm_per_μm": 0, "efficiency_of_an_ideal_solar_cell_0.5_μm_thick_by_direct_absorption_percent": 0.7}, "ground_state": {"method": "r²SCAN+rVV10", "program": "dft", "energy_above_hull_meV_per_atom": 44, "magnetic_order": "none"}, "notes_on_the_results": {"notes": ["Every transition is moved up by 0.48 eV, which makes the least direct gap 3.65 eV, as in HSE06. The band gap in HSE06 is 3.55 eV, and without phonons nothing is absorbed between the two.", "The transition across r²SCAN+rVV10's least direct gap, at a point near k = (0, 0.32, 0), is allowed: its Kane energy 2|p|²/m is 1.08 eV, as a mean over polarisations (0.00 along a, 2.5 along b and 0.78 along c).", "Some polarisation reaches 1 per μm at 3.65 eV, and at 4.05 eV all of them do, a spread of 0.41 eV. By axis, it is first reached at 4.05 eV along a, 3.65 eV along b and 3.65 eV along c.", "Up to 11 eV, the mean ε₂, smoothed by 0.1 eV, has peaks of 5.3 at 4.6 eV and 7.5 at 5.7 eV.", "Spin–orbit coupling, which is left out, narrows the least direct gap by 0.19 eV, and may move the onsets by as much.", "The remaining notes are on the crystal's structure and ground state.", "Another structure of this formula, one built by analogy in space group R3c, lies 18 meV per atom below the crystal."]}, "run_times": {"this_property": ["HSE06 single point with band energies (10 atoms, 36 k-points, bands at 8 k-points): 37 s on 16 vCPUs (Intel Xeon).", "r²SCAN+rVV10 single point with independent-particle optics (10 atoms, 60 k-points, 30-point k-mesh for the optics, 93 bands, k·p interpolation between the k-points): 79 s on 4 vCPUs (Intel Xeon).", "r²SCAN+rVV10 single point with independent-particle optics (10 atoms, 60 k-points, 1 k-point for the optics, 23 empty bands): 51 s on 4 vCPUs (Intel Xeon).", "Together these used 19 vCPU-minutes."]}}